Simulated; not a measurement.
{"material": "amorphous Al₇₅La₂₅ oxide", "nominal_atomic_percent": {"Al": 30.0, "La": 10.0, "O": 60.0}, "how_its_cells_were_made": "The learned potential PET-MAD-S 1.6 cooled 6 melts of about 100 atoms (starting temperature 3300 to 4400 K) at 73 to 97 K/ps, with its pressure corrected to DFT's, to 45% of their starting temperature, and then to 300 K in a few ps. VASP, in r²SCAN+rVV10 without spin, then relaxed each glass's atoms and volume at 0 K. Springs kept the hot anions from pairing. So fast a quench leaves more disorder than a real glass has, and the composition may really crystallise or unmix.", "cell": "Number 6 of 6. One cell's values scatter about the glass's.", "atoms_in_the_cell": {"Al": 30, "La": 10, "O": 60}, "structure": {"method": "A learned potential's quench, last relaxed in r²SCAN+rVV10 by our DFT code.", "cubic_cell_side_angstrom": 10.765, "positions_angstrom": {"Al": [[7.99, 1.51, 1.77], [1.44, 8.99, 1.31], [1.72, 9.07, 6.8], [3.29, 6.94, 1.09], [9.46, 9.16, 5.4], [9.59, 4.34, 8.76], [8.03, 7.13, 3.79], [10.43, 9.41, 8.49], [5.73, 1.15, 9.21], [8.53, 4.26, 0.77], [4.99, 9.16, 7.75], [1.1, 10.57, 4.02], [6.17, 9.28, 5.21], [6.29, 3.99, 7.7], [0.75, 6.5, 7.43], [8.65, 0.78, 4.26], [3.18, 2.07, 3.62], [2.78, 0.12, 9.23], [7.45, 9.43, 9.7], [2.54, 4.08, 2.09], [8.94, 9.18, 1.38], [2.02, 7.76, 4.34], [3.39, 10.53, 1.52], [4.78, 8.09, 3.17], [4.8, 2.16, 1.09], [2.56, 7.37, 9.25], [0.93, 2.57, 5.6], [0.84, 1.8, 8.1], [10.48, 3.34, 2.89], [5.67, 0.53, 3.07]], "La": [[8.7, 4.22, 5.48], [7.68, 7.04, 7.45], [4.13, 1.56, 6.55], [5.72, 4.58, 3.06], [0.07, 1.26, 0.37], [10.67, 6.52, 1.22], [8.39, 1.14, 7.48], [6.23, 6.63, 10.71], [3.11, 3.93, 9.51], [4.19, 6.09, 6.47]], "O": [[3.17, 3.81, 3.73], [10.51, 1.8, 6.62], [10.56, 0.34, 8.94], [5.11, 0.22, 1.35], [1.5, 7.17, 5.98], [6.14, 2.12, 7.77], [10.6, 9.39, 6.7], [7.62, 8.56, 0.4], [1.99, 9.43, 5.03], [8.19, 3.67, 7.85], [7.74, 5.42, 3.81], [0.91, 8.08, 8.44], [2.09, 10.64, 7.61], [5.38, 10.34, 6.47], [5.74, 7.91, 6.46], [1.57, 10.48, 2.34], [8.06, 2.02, 5.37], [3.38, 8.3, 7.84], [4.04, 3.84, 1.16], [7.9, 10.0, 5.55], [9.65, 4.64, 2.1], [0.16, 3.73, 4.56], [9.0, 7.85, 2.54], [10.11, 10.41, 4.26], [6.46, 7.89, 3.94], [10.04, 5.6, 7.51], [6.95, 4.86, 1.14], [6.29, 2.3, 2.1], [6.41, 5.55, 8.64], [0.0, 3.1, 9.09], [4.73, 1.6, 4.27], [3.28, 1.55, 1.97], [4.49, 10.71, 8.81], [4.42, 4.0, 7.67], [1.79, 1.4, 4.52], [1.09, 3.07, 1.84], [2.39, 10.22, 0.03], [2.03, 2.76, 6.96], [3.69, 7.21, 4.34], [4.9, 2.3, 10.14], [2.12, 5.85, 8.33], [8.89, 0.12, 1.1], [8.67, 2.57, 0.49], [7.4, 0.31, 3.13], [6.16, 8.52, 8.93], [8.77, 8.91, 8.64], [6.34, 4.83, 6.07], [5.04, 9.79, 3.83], [1.88, 7.66, 0.13], [10.54, 8.98, 0.63], [3.92, 6.56, 10.17], [2.14, 1.74, 9.43], [4.88, 6.65, 1.99], [2.14, 5.66, 1.6], [3.5, 8.7, 1.86], [9.35, 1.98, 3.01], [9.2, 5.26, 10.22], [8.93, 7.48, 5.31], [1.13, 7.87, 2.84], [7.22, 0.36, 9.49]]}}, "density": {"method": "The volume that VASP's r²SCAN+rVV10 gave after the learned potential's quench.", "known_error": "It was 4% from the measured density (root mean square) in 45 oxide glasses and dense films.", "g_per_cm3": 4.2}, "thermal_conductivity": {"method": "Calculated by the harmonic theory of Allen and Feldman, in r²SCAN+rVV10 without spin, by our plane-wave PAW DFT code. That relaxed the cell's atoms again at its volume, to 0.003 eV/Å, and found its force constants by perturbation theory, at 500 eV and Γ. They were interpolated to 4×4×4 wavevectors, with the long-ranged forces of the Born charges. A mode's diffusivity sums its couplings to the others by the heat flux, and we gave that sum's delta function a Gaussian's standard deviation of 1.3 meV, which is four spacings of the lower half of the modes. The modes have Bose–Einstein statistics, and the structure is frozen at every temperature. Anharmonicity, the long free paths of sound waves, any electrons' heat and a film's interfaces are left out.", "known_error": "It usually reads low, and it failed its check on films. For about 55 bulk oxide glasses at room temperature, it gave a median 0.8 of the measured value, and 0.65 to 1.1 for eight in ten. About a quarter of those were measured as diffusivities, which we multiplied by our own heat capacities. For 19 oxide and nitride films the median was 0.8 too, but that range was 0.5 to 1.6, and it predicted the changes between one laboratory's films no better than assuming none. In–Zn and In–Ga–Zn oxides read 0.45 to 0.75, and no oxide of Hf or Zr could be checked. Other temperatures are nearly unchecked, and the cold values can be much lower still, as Si₃N₄'s was at 100 K.", "at_300_k_w_per_m_k": 0.999, "along_x_y_and_z_at_300_k_w_per_m_k": [1.08, 0.889, 1.03], "by_temperature_w_per_m_k": {"100 K": 0.417, "150 K": 0.629, "200 K": 0.792, "250 K": 0.911, "300 K": 0.999, "400 K": 1.11, "500 K": 1.17, "600 K": 1.21}}, "dielectric_response": {"method": "Perturbation theory in r²SCAN+rVV10 by our DFT code, on a shifted 2×2×2 mesh, with the ions' part from the harmonic modes at Γ. One soft mode can dominate that part in a cell.", "known_error": "These weren't themselves checked against measurements. In 356 oxide cells both constants were a median 2% above those of a method in VASP, whose static constant erred by about 25% against measured oxides. That one was 1.6 to 1.8 times too high for five of nine films with much La or Zr, and only 0.4 to 0.6 of the four highest measured constants, those of Nb₂O₅, SrTa₂O₆, LaLuO₃ and a bismuth borate.", "electronic_dielectric_constant": 3.22, "static_dielectric_constant": 13.4, "mean_born_charges_e": {"Al": 2.73, "La": 3.95, "O": -2.02}}, "run_times": ["r²SCAN+rVV10 relaxation, perturbation theory with a field and Allen–Feldman sums in our DFT code (100 atoms): 408 s on 16 vCPUs (AMD EPYC)."]}